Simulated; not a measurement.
{"material": "amorphous W₃₇Mo₂₆Fe₂₀Si₁₇", "nominal_atomic_percent": {"Fe": 20.0, "Mo": 26.0, "Si": 17.0, "W": 37.0}, "how_its_cells_were_made": "The learned potential PET-OMat-S 1.0 cooled 6 melts of about 100 atoms (starting temperature 2600 to 3100 K) at 29 to 34 K/ps, with its pressure corrected to DFT's, to 45% of their starting temperature, and then to 300 K in a few ps. VASP, in r²SCAN at one k-point, with collinear spin from a ferromagnetic start, then relaxed each glass's atoms and volume at 0 K. So fast a quench leaves more disorder than a real glass has, and the composition may really crystallise or unmix.", "cell": "Number 2 of 6. One cell's values scatter about the glass's.", "atoms_in_the_cell": {"Fe": 20, "Mo": 26, "Si": 17, "W": 37}, "structure": {"method": "A learned potential's quench, relaxed in r²SCAN by VASP.", "cubic_cell_side_angstrom": 11.334, "positions_angstrom": {"Fe": [[2.69, 10.54, 6.33], [8.95, 1.32, 10.52], [1.0, 8.14, 0.94], [3.73, 4.12, 8.51], [1.46, 7.64, 9.7], [3.7, 3.53, 6.0], [9.4, 1.06, 8.18], [5.74, 2.01, 5.27], [1.1, 3.24, 10.81], [6.34, 6.61, 7.55], [5.91, 4.22, 7.3], [4.33, 3.03, 3.64], [6.01, 0.98, 2.73], [7.78, 0.8, 4.23], [4.5, 11.25, 10.07], [10.54, 3.09, 7.61], [8.23, 9.9, 5.22], [11.0, 8.55, 8.31], [8.09, 5.44, 5.26], [10.55, 9.24, 5.65]], "Mo": [[3.15, 0.83, 3.98], [4.88, 10.7, 7.68], [4.19, 6.7, 9.36], [2.25, 2.81, 1.69], [8.3, 0.1, 1.25], [4.39, 10.05, 2.56], [8.07, 3.03, 6.34], [9.71, 10.36, 10.08], [10.9, 1.07, 0.89], [6.88, 9.16, 7.2], [6.6, 5.34, 0.93], [4.04, 0.85, 1.22], [7.25, 10.93, 9.32], [8.47, 7.99, 9.12], [9.08, 5.76, 11.16], [5.4, 1.87, 8.21], [10.03, 0.79, 5.77], [11.07, 5.89, 4.33], [7.17, 9.47, 2.94], [10.3, 3.35, 4.8], [1.78, 3.78, 4.15], [6.95, 6.56, 3.06], [1.3, 1.78, 6.15], [1.22, 4.77, 6.59], [8.19, 3.15, 0.82], [5.23, 7.68, 1.03]], "Si": [[2.89, 9.27, 4.53], [1.62, 3.01, 8.38], [10.01, 5.1, 6.52], [9.28, 2.04, 2.81], [1.93, 5.41, 9.07], [9.22, 10.09, 7.5], [6.94, 7.63, 5.28], [2.82, 7.02, 0.17], [0.91, 10.74, 4.86], [6.72, 6.56, 10.08], [10.52, 6.82, 1.79], [3.72, 5.81, 6.95], [7.78, 2.6, 8.93], [10.52, 7.87, 10.63], [2.84, 8.01, 2.38], [1.92, 0.79, 11.26], [3.8, 1.21, 6.34]], "W": [[10.03, 10.79, 3.47], [2.56, 0.62, 8.56], [3.73, 2.37, 10.34], [5.64, 8.81, 9.56], [6.36, 1.54, 10.95], [0.56, 8.34, 3.59], [4.21, 5.39, 2.6], [5.93, 4.16, 9.93], [8.96, 5.0, 2.73], [3.39, 4.71, 11.28], [10.21, 9.47, 1.34], [7.33, 0.51, 6.75], [4.9, 7.9, 3.84], [7.9, 8.33, 0.46], [5.44, 5.19, 4.99], [7.03, 3.5, 3.61], [5.38, 10.61, 4.98], [3.3, 9.55, 0.08], [11.08, 3.83, 1.8], [9.19, 7.87, 3.72], [1.5, 10.57, 2.12], [2.86, 9.21, 8.58], [0.48, 1.55, 3.47], [5.25, 3.21, 1.29], [0.12, 1.3, 9.45], [2.65, 6.49, 4.73], [1.56, 5.8, 2.26], [0.82, 10.02, 10.48], [9.99, 3.56, 10.19], [9.12, 7.49, 6.62], [1.35, 8.16, 6.44], [0.37, 10.75, 7.5], [10.84, 6.07, 8.64], [6.04, 10.31, 0.52], [8.3, 5.07, 8.39], [4.34, 8.2, 6.53], [0.49, 5.62, 11.15]]}}, "density": {"method": "The volume that VASP's r²SCAN gave after the learned potential's quench.", "known_error": "Against 31 measured amorphous metals it was 3% high on average, and its root-mean-square error in a change was 9%.", "g_per_cm3": 12.4}}